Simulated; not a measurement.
{"formula": "Pd3Au4Zn2", "space_group": "Immm", "property": "relaxed structure and formation energy", "method": {"name": "r²SCAN", "program": "dft", "known_error": "On alloys and other crystals with few anions or none in our tests, it missed measured formation enthalpies by 0.05 eV per atom and volumes by 1.5% on average. Its competing phases and elements may have used any of our builds. Put on one zero, their energies agreed within 0.13 meV per atom in nine of ten, but about one magnetic run in fifty ended in another state."}, "notes": ["A learned potential took the relaxation's first steps, and DFT finished it. No distortion of lower symmetry was looked for, except any that an order of spins or orbitals brings, so the crystal may be unstable against one.", "The values with spin–orbit coupling rest on a further run, with no atom moved. All the others leave it out.", "The hull is built from a list of measured and predicted phases of these elements, in the same method. Most of those were relaxed by a learned potential and then loosely by DFT, which in a few left the potential's cell as it was.", "In our tests the cohesive energies of 22 transition metals missed by 0.4 eV per atom on average, and a compound carries its elements' errors in proportion.", "The states at the Fermi level are averaged over about 0.1 eV.", "A label such as Pd1 counts that element's sites, in the structure's order.", "The formation energy is relative to fcc Pd (ferromagnetic in r²SCAN, unlike the real metal; the moments lower that metal by about 10 meV per Pd atom), fcc Au and hcp Zn.", "Our list of phases has no other structure of this formula, so none was compared."], "structure": {"cell": {"a": 2.835, "b": 7.679, "c": 13.325}, "sites": [["Pd", "2a", 0, 0, 0], ["Pd", "4j", 0.5, 0, 0.3691], ["Au", "8l", 0, 0.3245, 0.3306], ["Zn", "4h", 0, 0.1789, 0.5]], "relaxed_in": "r²SCAN", "before_relaxation": {"source": "a calculated one from the Alexandria database", "space_group": "Immm", "cell": {"a": 2.875, "b": 7.742, "c": 13.46}, "sites": [["Pd", "2a", 0, 0, 0], ["Pd", "4j", 0.5, 0, 0.3674], ["Au", "8l", 0, 0.3244, 0.3306], ["Zn", "4h", 0, 0.1781, 0.5]]}}, "values": {"formation_energy_eV_per_atom": -0.229, "energy_above_hull_meV_per_atom": 90, "cohesive_energy_eV_per_atom": 3.44, "band_gap_eV": 0.0, "states_at_fermi_level_per_eV_per_atom": 0.3, "unenhanced_sommerfeld_coefficient_mJ_per_K2_per_mol_of_atoms": 0.71, "density_g_per_cm3": 14.17, "volume_Å3_per_atom": 16.11, "magnetic_order": "none", "formation_energy_with_spin_orbit_eV_per_atom": -0.232, "band_gap_with_spin_orbit_eV": 0.0, "states_at_fermi_level_with_spin_orbit_per_eV_per_atom": 0.31, "dimensions_of_bonding": 3, "is_polar": false, "nearest_neighbours_Å": {"Au–Zn": 2.52, "Pd–Zn": 2.63, "Pd–Pd": 2.83}, "neighbours": {"Pd1": "2 Pd at 2.83 Å, 4 Zn at 2.84 Å and 8 Au at 2.99 Å", "Pd2": "4 Zn at 2.63 Å, 2 Pd at 2.83 Å and 6 Au (4 at 2.91 and 2 at 2.98 Å)", "Au": "1 Zn at 2.52 Å, 5 Au (1 at 2.70, 2 at 2.82 and 2 at 2.83 Å) and 5 Pd (2 at 2.91, 1 at 2.98 and 2 at 2.99 Å)", "Zn": "2 Au at 2.52 Å, 6 Pd (4 at 2.63 and 2 at 2.84 Å) and 3 Zn (1 at 2.75 and 2 at 2.83 Å)"}, "lowest_mixture_of_other_formulas": [{"formula": "Pd2Au2Zn", "space_group": "I4/mmm", "share_of_atoms": 0.556, "formation_energy_eV_per_atom": -0.325, "structure_is_by_analogy": true}, {"formula": "PdAu2Zn", "space_group": "P4/mmm", "share_of_atoms": 0.444, "formation_energy_eV_per_atom": -0.312, "structure_is_from": "Alexandria"}], "energy_above_that_mixture_meV_per_atom": 90}, "notes_on_the_results": {"notes": ["No lower state came from starting with parallel spins."]}, "run_times": {"relaxation_and_ground_state": ["The learned potential PET-MAD, first guess at the structure, which DFT may not use (9 atoms): 14 s on 4 vCPUs (Intel Xeon).", "r²SCAN single point, 5 runs (9 atoms): from 11 s (225 k-points, light settings) to 36 s (640 k-points) on 4 vCPUs (Intel Xeon), summing to 2.1 min.", "r²SCAN relaxation, 2 runs (9 atoms): 8 s (320 k-points, 6 steps) and 34 s (640 k-points, 4 steps) on 16 vCPUs.", "r²SCAN single point with band energies (9 atoms, 320 k-points, bands at 267 k-points): 18 s on 16 vCPUs (Intel Xeon).", "r²SCAN single point with density of states (9 atoms, 144 k-points, 1,152-point k-mesh for the density of states): 7 s on 16 vCPUs (AMD EPYC).", "r²SCAN+SOC single point with density of states (9 atoms, 144 k-points, 1,152-point k-mesh for the density of states): 19 s on 16 vCPUs (AMD EPYC).", "Together these used 32 vCPU-minutes."]}}